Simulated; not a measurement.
{"formula": "Th(SeO3)(SeO4)", "space_group": "P2_1/c", "property": "electric field gradients and quadrupole couplings", "method": {"name": "r²SCAN", "program": "dft", "known_error": "In our tests on 74 crystals, 83 quadrupole couplings of various elements lay typically 10% from the measured ones, and within 25% four times in five, though small ones can be far off."}, "notes": ["The gradients are for atoms at rest. Vzz is the tensor's principal value of largest size. A coupling is the size of eQVzz/h, for the isotope's tabulated quadrupole moment Q (Stone, IAEA, INDC(NDS)-0833, 2021). A site's number counts its element's sites in the structure's order.", "Spin–orbit coupling is left out, which can move the gradients at and beside Th. In our tests it moved some heavy elements' by next to nothing, and Bi's in Bi₂Se₃ by over half.", "We haven't compared a gradient at Th with measurement, so the known error doesn't cover it.", "The remaining notes are on the crystal's structure and ground state.", "The gap in r²SCAN is typically 20 to 30% too narrow, by our tests."], "values": {"sites": {"Th": {"Vzz_1e21_V_per_m2": -22.3, "asymmetry": 0.28, "isotope": "229Th", "quadrupole_coupling_size_MHz": 1674, "highest_NQR_line_MHz": 495}, "Se1": {"Vzz_1e21_V_per_m2": 1.27, "asymmetry": 0.46}, "Se2": {"Vzz_1e21_V_per_m2": -36.2, "asymmetry": 0.2}, "O1": {"Vzz_1e21_V_per_m2": 17.7, "asymmetry": 0.1, "Vzz_axis": "towards a neighbouring Se", "isotope": "17O", "quadrupole_coupling_size_MHz": 10.9, "highest_NQR_line_MHz": 3.27}, "O2": {"Vzz_1e21_V_per_m2": 17.6, "asymmetry": 0.11, "Vzz_axis": "towards a neighbouring Se", "isotope": "17O", "quadrupole_coupling_size_MHz": 10.9, "highest_NQR_line_MHz": 3.26}, "O3": {"Vzz_1e21_V_per_m2": 13.7, "asymmetry": 0.2, "Vzz_axis": "towards a neighbouring Se", "isotope": "17O", "quadrupole_coupling_size_MHz": 8.51, "highest_NQR_line_MHz": 2.53}, "O4": {"Vzz_1e21_V_per_m2": 17.3, "asymmetry": 0.05, "Vzz_axis": "towards a neighbouring Se", "isotope": "17O", "quadrupole_coupling_size_MHz": 10.7, "highest_NQR_line_MHz": 3.21}, "O5": {"Vzz_1e21_V_per_m2": 17.2, "asymmetry": 0.15, "Vzz_axis": "towards a neighbouring Se", "isotope": "17O", "quadrupole_coupling_size_MHz": 10.7, "highest_NQR_line_MHz": 3.18}, "O6": {"Vzz_1e21_V_per_m2": 14.1, "asymmetry": 0.11, "Vzz_axis": "towards a neighbouring Se", "isotope": "17O", "quadrupole_coupling_size_MHz": 8.75, "highest_NQR_line_MHz": 2.62}, "O7": {"Vzz_1e21_V_per_m2": 13.6, "asymmetry": 0.26, "Vzz_axis": "towards a neighbouring Se", "isotope": "17O", "quadrupole_coupling_size_MHz": 8.45, "highest_NQR_line_MHz": 2.5}}}, "structure": {"cell": {"a": 7.087, "b": 9.556, "c": 9.084, "beta": 103.36}, "sites": [["Th", "4e", 0.2083, 0.0399, 0.3655], ["Se", "4e", 0.1213, 0.6815, 0.5183], ["Se", "4e", 0.3283, 0.0949, 0.7483], ["O", "4e", 0.0449, 0.585, 0.3679], ["O", "4e", 0.0568, 0.2349, 0.9072], ["O", "4e", 0.1058, 0.0598, 0.6262], ["O", "4e", 0.252, 0.691, 0.9748], ["O", "4e", 0.269, 0.5885, 0.6483], ["O", "4e", 0.3367, 0.2286, 0.2554], ["O", "4e", 0.4495, 0.061, 0.6082]], "relaxed_in": "r²SCAN", "starting_structure": "a calculated one from the Materials Project"}, "ground_state": {"method": "r²SCAN", "program": "dft", "energy_above_hull_meV_per_atom": 0, "magnetic_order": "none"}, "notes_on_the_results": {"notes": ["By Löwdin's projections, O1's p orbital along the axis of Vzz holds 1.37 electrons, and the two across it 1.80 each on average; O2's p orbital along the axis of Vzz holds 1.36 electrons, and the two across it 1.80 each on average; O4's p orbital along the axis of Vzz holds 1.36 electrons, and the two across it 1.79 each on average. These counts move charge from anions to cations, so they compare only between sites with like neighbours, and to about 0.03 electron. In our tests such counts followed large changes of a gradient, but not always those of about 10%."]}, "run_times": {"this_property": ["r²SCAN single point with electric field gradients (40 atoms, 72 k-points): 26 s on 16 vCPUs (AMD EPYC).", "r²SCAN single point (40 atoms, 72 k-points): 38 s on 16 vCPUs (AMD EPYC).", "Together these used 17 vCPU-minutes."]}}